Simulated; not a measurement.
{"material": "amorphous Sc₀.₆Ti₀.₄O₁.₇ on Ge", "family": "amorphous insulators on silicon, germanium and other cubic channels", "design": {"channel": "Ge", "host": "Sc", "guest": "Ti", "share": 0.4, "nitrogen": 0}, "what": "one periodic stack of amorphous Sc₀.₆Ti₀.₄O₁.₇ and Ge(001), with two interfaces", "formula": "Sc28Ti19Ge88O96", "method": "A stack is periodic, with two abrupt interfaces on Ge(001), and has no native oxide, interlayer, hydrogen or fixed charge. The insulator has just enough extra anions to take the electrons of the faces' cut bonds. The insulator was melted and quenched between the faces by the learned potential PET-MAD, with every mass set to 25 u, under restraints that keep the channel whole, its back bonds free of anions, the anions apart and the film unpolarised. Then r²SCAN relaxed it for up to about eight steps at one k-point, with the channel's inner planes held, and lined up the two sides by the potentials at their atoms. The insulator's edges are medians over 6 cells of the glass alone, which PET-MAD quenched and r²SCAN relaxed. They are from PBE0 with 1/ε∞ of exact exchange, in one snapshot of PET-MAD's zero-point and 300 K vibrations. The channel's edges are HSE06's at r²SCAN's lattice, with the valence edge raised as spin–orbit coupling raises r²SCAN's. The code is our DFT code, but for the channel's lattice and spin–orbit shift and the glass's ε∞, which are VASP's.", "check_against_measurements": {"summary": "This method failed its check, against internal photoemission from one group on 12 channels and photoemission from seven groups on silicon. Between channels, a change in the insulator's conduction edge over the channel's valence edge was 0.68 eV off (root mean square), where 0.5 was allowed and predicting no change gives 0.70. A change of insulator was 0.69 eV off for electrons, against 0.64, and 0.87 for holes, against 0.92. Without silica, both were about twice as far off as predicting no change. Against internal photoemission, the conduction edges of insulators other than silica lay 0.5 eV too low on silicon, on average, and 0.5 eV too high on germanium. Barriers for holes were 0.7 eV too high on average, and Al₂O₃'s and HfO₂'s on silicon 0.9 to 2.3 eV too high. Nine of the alloy channels weren't compared, SiGe among them. The channel's gap, which the barrier for electrons subtracts, is unchecked, as are the density, the permittivity and the bonds.", "properties": {}}, "caveats": ["The potential feels no long-range field, and it sets where the ions near the interface end up, and so the interface's dipole. Melting eight pairs again in r²SCAN moved their mean barriers by up to 0.7 eV, and the standard errors leave that out.", "A stack has a gap if r²SCAN gives it over 0.3 eV at its one k-point. The others are averaged in, and the mean is unsound if they are the majority.", "By our own rule, a cell is partly crystallised if its cations' strongest Bragg peak is over half a perfect crystal's. Glassy ones have 0.15 to 0.4 of it, and some lie between.", "The hybrid's gaps of these glasses can miss those of real films by about 2 eV either way. Silica's is 9.9 eV against a measured 8.9 (Afanas'ev and Stesmans, 2000)."], "this_stack": {"electron_barrier_ev": 1.319, "hole_barrier_ev": 3.295, "r2scan_gap_at_one_k_point_ev": 0.754}, "mean_of_all_stacks": {"electron_barrier_ev": 1.758, "hole_barrier_ev": 2.856, "percent_with_a_gap": 90.0}, "partly_crystallised": false, "strongest_bragg_peak_of_the_cations": 0.194, "mean_atom_of_the_channel_faces": {"bonds_to_insulator_anions": 2.125, "bonds_to_insulator_cations": 0.062, "bonds_along_the_face": 0.0, "share_with_under_four_bonds": 0.0}, "largest_force_left_ev_angstrom": 0.082, "quench_ps": 14.4, "structure_from_learned_potential": {"lattice_angstrom": [[11.361, 0.0, 0.0], [0.0, 11.361, 0.0], [0.0, 0.0, 31.179]], "sites_fractional": [["Ge", 0.9719, 0.9816, 0.4537], ["Ge", 0.2764, 0.2722, 0.4546], ["Ge", 0.9853, 0.4886, 0.4579], ["Ge", 0.2617, 0.7889, 0.4608], ["Ge", 0.4766, 0.9901, 0.4499], ["Ge", 0.7578, 0.2724, 0.47], ["Ge", 0.4795, 0.4859, 0.4574], ["Ge", 0.7571, 0.7757, 0.4522], ["Ge", 0.1261, 0.3783, 0.4124], ["Ge", 0.3715, 0.1314, 0.4065], ["Ge", 0.1211, 0.8782, 0.4098], ["Ge", 0.3673, 0.6333, 0.4156], ["Ge", 0.6242, 0.3758, 0.4145], ["Ge", 0.8664, 0.1364, 0.4153], ["Ge", 0.6181, 0.878, 0.4068], ["Ge", 0.8753, 0.6297, 0.4121], ["Ge", 0.9996, 0.2517, 0.3672], ["Ge", 0.2465, 0.0019, 0.364], ["Ge", 0.0012, 0.7487, 0.3649], ["Ge", 0.2493, 0.5049, 0.3669], ["Ge", 0.5053, 0.252, 0.3649], ["Ge", 0.7498, 0.006, 0.3659], ["Ge", 0.495, 0.7463, 0.3654], ["Ge", 0.7504, 0.5006, 0.3671], ["Ge", 0.125, 0.125, 0.3188], ["Ge", 0.375, 0.375, 0.3188], ["Ge", 0.125, 0.625, 0.3188], ["Ge", 0.375, 0.875, 0.3188], ["Ge", 0.625, 0.125, 0.3188], ["Ge", 0.875, 0.375, 0.3188], ["Ge", 0.625, 0.625, 0.3188], ["Ge", 0.875, 0.875, 0.3188], ["Ge", 0.0, 0.0, 0.2733], ["Ge", 0.25, 0.25, 0.2733], ["Ge", 0.0, 0.5, 0.2733], ["Ge", 0.25, 0.75, 0.2733], ["Ge", 0.5, 0.0, 0.2733], ["Ge", 0.75, 0.25, 0.2733], ["Ge", 0.5, 0.5, 0.2733], ["Ge", 0.75, 0.75, 0.2733], ["Ge", 0.125, 0.375, 0.2277], ["Ge", 0.375, 0.125, 0.2277], ["Ge", 0.125, 0.875, 0.2277], ["Ge", 0.375, 0.625, 0.2277], ["Ge", 0.625, 0.375, 0.2277], ["Ge", 0.875, 0.125, 0.2277], ["Ge", 0.625, 0.875, 0.2277], ["Ge", 0.875, 0.625, 0.2277], ["Ge", 0.0, 0.25, 0.1822], ["Ge", 0.25, 0.0, 0.1822], ["Ge", 0.0, 0.75, 0.1822], ["Ge", 0.25, 0.5, 0.1822], ["Ge", 0.5, 0.25, 0.1822], ["Ge", 0.75, 0.0, 0.1822], ["Ge", 0.5, 0.75, 0.1822], ["Ge", 0.75, 0.5, 0.1822], ["Ge", 0.125, 0.125, 0.1366], ["Ge", 0.375, 0.375, 0.1366], ["Ge", 0.125, 0.625, 0.1366], ["Ge", 0.375, 0.875, 0.1366], ["Ge", 0.625, 0.125, 0.1366], ["Ge", 0.875, 0.375, 0.1366], ["Ge", 0.625, 0.625, 0.1366], ["Ge", 0.875, 0.875, 0.1366], ["Ge", 0.0035, 0.9999, 0.0871], ["Ge", 0.2525, 0.245, 0.0876], ["Ge", 0.0076, 0.4922, 0.0922], ["Ge", 0.2593, 0.7469, 0.0909], ["Ge", 0.5052, 0.9935, 0.0898], ["Ge", 0.7578, 0.2448, 0.0904], ["Ge", 0.507, 0.4967, 0.089], ["Ge", 0.7546, 0.7485, 0.0895], ["Ge", 0.1161, 0.3629, 0.0427], ["Ge", 0.3878, 0.1228, 0.0419], ["Ge", 0.1472, 0.8767, 0.0439], ["Ge", 0.3866, 0.6258, 0.0443], ["Ge", 0.645, 0.3802, 0.0439], ["Ge", 0.8858, 0.133, 0.0398], ["Ge", 0.6207, 0.8598, 0.0427], ["Ge", 0.9023, 0.6316, 0.0478], ["Ge", 0.996, 0.267, 0.9801], ["Ge", 0.2975, 0.9678, 0.9941], ["Ge", 0.0438, 0.7369, 0.9979], ["Ge", 0.235, 0.5127, 0.0067], ["Ge", 0.5389, 0.233, 0.0003], ["Ge", 0.7361, 0.0072, 0.001], ["Ge", 0.4985, 0.7397, 0.985], ["Ge", 0.8012, 0.4932, 0.0012], ["O", 0.8117, 0.5753, 0.9518], ["O", 0.8423, 0.9021, 0.4693], ["O", 0.8755, 0.1693, 0.8174], ["O", 0.7533, 0.4873, 0.6857], ["O", 0.2829, 0.8524, 0.6309], ["O", 0.0022, 0.4708, 0.5909], ["Sc", 0.5557, 0.0616, 0.7269], ["Sc", 0.923, 0.7725, 0.6544], ["Sc", 0.9131, 0.3433, 0.8313], ["O", 0.4646, 0.9956, 0.9006], ["O", 0.7968, 0.2974, 0.7265], ["O", 0.8252, 0.357, 0.6005], ["O", 0.5238, 0.058, 0.6633], ["Sc", 0.0818, 0.8612, 0.5474], ["O", 0.8657, 0.3665, 0.9717], ["O", 0.1942, 0.4643, 0.8723], ["O", 0.234, 0.1952, 0.4999], ["Sc", 0.2731, 0.5778, 0.9168], ["O", 0.9995, 0.1183, 0.9624], ["Sc", 0.3138, 0.4803, 0.8265], ["O", 0.726, 0.82, 0.7938], ["O", 0.7878, 0.7591, 0.8774], ["Sc", 0.6257, 0.0515, 0.9103], ["O", 0.9976, 0.2611, 0.5428], ["O", 0.7532, 0.9441, 0.9482], ["Sc", 0.149, 0.7577, 0.831], ["O", 0.7035, 0.9852, 0.7089], ["O", 0.8811, 0.5062, 0.8636], ["Ti", 0.8974, 0.471, 0.6343], ["O", 0.2785, 0.9215, 0.8422], ["Ti", 0.8044, 0.4357, 0.9095], ["O", 0.3725, 0.1204, 0.8204], ["O", 0.3973, 0.3809, 0.6601], ["O", 0.0834, 0.3288, 0.9375], ["O", 0.7232, 0.0169, 0.8561], ["O", 0.5417, 0.7016, 0.7551], ["Sc", 0.475, 0.7707, 0.6989], ["O", 0.236, 0.4963, 0.7147], ["Sc", 0.9601, 0.6268, 0.5598], ["O", 0.4181, 0.5227, 0.8781], ["O", 0.8112, 0.5377, 0.5387], ["O", 0.8465, 0.2973, 0.8905], ["Sc", 0.7608, 0.849, 0.553], ["O", 0.8797, 0.3763, 0.4755], ["Sc", 0.8555, 0.8967, 0.8397], ["O", 0.7791, 0.7326, 0.6989], ["Ti", 0.6559, 0.5873, 0.5439], ["O", 0.959, 0.8875, 0.7035], ["O", 0.6983, 0.739, 0.5015], ["O", 0.4855, 0.3778, 0.8206], ["Sc", 0.3237, 0.0933, 0.8836], ["O", 0.981, 0.4473, 0.6845], ["O", 0.3269, 0.2701, 0.8871], ["O", 0.4965, 0.775, 0.8539], ["O", 0.927, 0.789, 0.5393], ["O", 0.9387, 0.9599, 0.7809], ["Ti", 0.2724, 0.0017, 0.614], ["O", 0.6278, 0.9668, 0.5705], ["O", 0.0103, 0.4093, 0.769], ["Sc", 0.4742, 0.2216, 0.6469], ["Sc", 0.6732, 0.9661, 0.6403], ["O", 0.5974, 0.4514, 0.7479], ["Sc", 0.6603, 0.6574, 0.6338], ["O", 0.6023, 0.1435, 0.7864], ["O", 0.6205, 0.5217, 0.5938], ["O", 0.6317, 0.115, 0.9777], ["Sc", 0.7989, 0.7658, 0.9387], ["O", 0.9768, 0.816, 0.955], ["O", 0.5377, 0.0713, 0.4931], ["Ti", 0.1594, 0.3792, 0.7441], ["Ti", 0.5168, 0.0628, 0.5514], ["O", 0.6071, 0.2046, 0.8763], ["Sc", 0.682, 0.609, 0.7287], ["Sc", 0.1123, 0.1388, 0.5365], ["Ti", 0.3667, 0.5262, 0.6715], ["O", 0.7504, 0.2742, 0.5284], ["O", 0.5216, 0.6019, 0.6787], ["O", 0.494, 0.2903, 0.9523], ["Sc", 0.5594, 0.63, 0.8914], ["O", 0.1559, 0.9963, 0.6944], ["O", 0.8143, 0.5487, 0.768], ["Ti", 0.9038, 0.3833, 0.5437], ["O", 0.4694, 0.9145, 0.771], ["Sc", 0.3664, 0.8385, 0.9013], ["Ti", 0.6246, 0.4521, 0.806], ["Ti", 0.7077, 0.1667, 0.8296], ["Ti", 0.5629, 0.7985, 0.8008], ["Sc", 0.4968, 0.3461, 0.8944], ["O", 0.1363, 0.0124, 0.5835], ["O", 0.2984, 0.1397, 0.6482], ["O", 0.1468, 0.6271, 0.9766], ["O", 0.0864, 0.6963, 0.6832], ["Ti", 0.6591, 0.3451, 0.7029], ["O", 0.2806, 0.5831, 0.6265], ["O", 0.5387, 0.2012, 0.5818], ["O", 0.1849, 0.7716, 0.5089], ["O", 0.0371, 0.0044, 0.5052], ["O", 0.974, 0.742, 0.8228], ["O", 0.2224, 0.7333, 0.8879], ["Ti", 0.3163, 0.9963, 0.7923], ["O", 0.548, 0.5333, 0.5039], ["O", 0.1653, 0.8275, 0.766], ["Sc", 0.8098, 0.8794, 0.7373], ["O", 0.4146, 0.8747, 0.9748], ["O", 0.6385, 0.3015, 0.6471], ["Ti", 0.1973, 0.7148, 0.6402], ["O", 0.7321, 0.3424, 0.8153], ["O", 0.3762, 0.8903, 0.475], ["O", 0.9926, 0.9661, 0.8686], ["O", 0.8158, 0.8689, 0.618], ["O", 0.143, 0.252, 0.7119], ["O", 0.6566, 0.7274, 0.5762], ["O", 0.3769, 0.3779, 0.4751], ["O", 0.3055, 0.459, 0.9616], ["O", 0.3145, 0.7063, 0.6961], ["Ti", 0.8839, 0.4337, 0.7305], ["O", 0.6441, 0.4606, 0.8993], ["Ti", 0.1632, 0.3054, 0.8883], ["Sc", 0.0395, 0.1034, 0.8288], ["O", 0.365, 0.1008, 0.7389], ["O", 0.578, 0.8154, 0.6533], ["Sc", 0.8322, 0.6423, 0.828], ["O", 0.8566, 0.625, 0.6226], ["O", 0.0754, 0.2816, 0.8386], ["O", 0.0237, 0.5136, 0.5118], ["O", 0.4166, 0.6866, 0.9342], ["O", 0.5296, 0.2449, 0.7172], ["O", 0.2419, 0.9752, 0.9392], ["Sc", 0.1897, 0.6652, 0.7358], ["Sc", 0.4403, 0.2451, 0.7785], ["O", 0.1477, 0.1239, 0.8853], ["O", 0.7593, 0.1184, 0.6125], ["O", 0.3732, 0.0172, 0.5706], ["O", 0.281, 0.3462, 0.7805], ["Sc", 0.0627, 0.9968, 0.9257], ["O", 0.642, 0.6025, 0.8278], ["O", 0.0755, 0.7425, 0.6008], ["Ti", 0.2368, 0.1249, 0.7031], ["Ti", 0.0675, 0.9392, 0.7439], ["Ti", 0.7034, 0.2447, 0.5928], ["O", 0.6242, 0.7199, 0.9497], ["O", 0.1588, 0.059, 0.7779], ["O", 0.2297, 0.6183, 0.7987]]}, "structure_after_r2scan": {"lattice_angstrom": [[11.361, 0.0, 0.0], [0.0, 11.361, 0.0], [0.0, 0.0, 31.179]], "sites_fractional": [["Ge", 0.9754, 0.9801, 0.4523], ["Ge", 0.2767, 0.2698, 0.455], ["Ge", 0.9885, 0.4831, 0.457], ["Ge", 0.2607, 0.7845, 0.4569], ["Ge", 0.4769, 0.9837, 0.4491], ["Ge", 0.7586, 0.2732, 0.468], ["Ge", 0.4778, 0.4821, 0.4544], ["Ge", 0.761, 0.7737, 0.4527], ["Ge", 0.1278, 0.3749, 0.4119], ["Ge", 0.3732, 0.1293, 0.4074], ["Ge", 0.1217, 0.8776, 0.4079], ["Ge", 0.3672, 0.6301, 0.4142], ["Ge", 0.6231, 0.3741, 0.4133], ["Ge", 0.8666, 0.1342, 0.4158], ["Ge", 0.6208, 0.8738, 0.4072], ["Ge", 0.8764, 0.6264, 0.413], ["Ge", 0.9982, 0.2504, 0.3666], ["Ge", 0.2477, 0.0028, 0.3632], ["Ge", 0.9997, 0.7469, 0.3642], ["Ge", 0.249, 0.503, 0.3656], ["Ge", 0.5045, 0.2499, 0.3641], ["Ge", 0.7497, 0.0044, 0.3656], ["Ge", 0.4953, 0.7456, 0.3646], ["Ge", 0.7508, 0.4997, 0.3664], ["Ge", 0.125, 0.125, 0.3188], ["Ge", 0.375, 0.375, 0.3188], ["Ge", 0.125, 0.625, 0.3188], ["Ge", 0.375, 0.875, 0.3188], ["Ge", 0.625, 0.125, 0.3188], ["Ge", 0.875, 0.375, 0.3188], ["Ge", 0.625, 0.625, 0.3188], ["Ge", 0.875, 0.875, 0.3188], ["Ge", 0.0, 0.0, 0.2733], ["Ge", 0.25, 0.25, 0.2733], ["Ge", 0.0, 0.5, 0.2733], ["Ge", 0.25, 0.75, 0.2733], ["Ge", 0.5, 0.0, 0.2733], ["Ge", 0.75, 0.25, 0.2733], ["Ge", 0.5, 0.5, 0.2733], ["Ge", 0.75, 0.75, 0.2733], ["Ge", 0.125, 0.375, 0.2277], ["Ge", 0.375, 0.125, 0.2277], ["Ge", 0.125, 0.875, 0.2277], ["Ge", 0.375, 0.625, 0.2277], ["Ge", 0.625, 0.375, 0.2277], ["Ge", 0.875, 0.125, 0.2277], ["Ge", 0.625, 0.875, 0.2277], ["Ge", 0.875, 0.625, 0.2277], ["Ge", 0.0, 0.25, 0.1822], ["Ge", 0.25, 0.0, 0.1822], ["Ge", 0.0, 0.75, 0.1822], ["Ge", 0.25, 0.5, 0.1822], ["Ge", 0.5, 0.25, 0.1822], ["Ge", 0.75, 0.0, 0.1822], ["Ge", 0.5, 0.75, 0.1822], ["Ge", 0.75, 0.5, 0.1822], ["Ge", 0.125, 0.125, 0.1366], ["Ge", 0.375, 0.375, 0.1366], ["Ge", 0.125, 0.625, 0.1366], ["Ge", 0.375, 0.875, 0.1366], ["Ge", 0.625, 0.125, 0.1366], ["Ge", 0.875, 0.375, 0.1366], ["Ge", 0.625, 0.625, 0.1366], ["Ge", 0.875, 0.875, 0.1366], ["Ge", 0.9992, 0.0027, 0.0881], ["Ge", 0.248, 0.2481, 0.0887], ["Ge", 0.0063, 0.4927, 0.0927], ["Ge", 0.2554, 0.7496, 0.091], ["Ge", 0.5017, 0.9944, 0.0901], ["Ge", 0.7515, 0.2487, 0.0905], ["Ge", 0.502, 0.4993, 0.0898], ["Ge", 0.7502, 0.7508, 0.0902], ["Ge", 0.1079, 0.3598, 0.0425], ["Ge", 0.378, 0.1218, 0.043], ["Ge", 0.1352, 0.8753, 0.0442], ["Ge", 0.377, 0.6236, 0.0442], ["Ge", 0.6328, 0.3798, 0.0434], ["Ge", 0.8727, 0.1292, 0.041], ["Ge", 0.6119, 0.8569, 0.0428], ["Ge", 0.8938, 0.6292, 0.049], ["Ge", 0.9756, 0.2573, 0.9844], ["Ge", 0.2847, 0.9679, 0.996], ["Ge", 0.0312, 0.7331, 0.999], ["Ge", 0.2261, 0.5092, 0.0078], ["Ge", 0.5251, 0.2305, 0.0011], ["Ge", 0.7241, 0.0051, 0.0021], ["Ge", 0.4825, 0.74, 0.9867], ["Ge", 0.7914, 0.4907, 0.0036], ["O", 0.7928, 0.5738, 0.9543], ["O", 0.8496, 0.8976, 0.4685], ["O", 0.8512, 0.1691, 0.8196], ["O", 0.7233, 0.5007, 0.6852], ["O", 0.3015, 0.8371, 0.6394], ["O", 0.003, 0.4659, 0.5913], ["Sc", 0.5404, 0.0602, 0.728], ["Sc", 0.904, 0.7704, 0.6607], ["Sc", 0.8875, 0.3417, 0.8335], ["O", 0.4474, 0.9986, 0.9034], ["O", 0.7684, 0.304, 0.7248], ["O", 0.82, 0.3559, 0.5997], ["O", 0.5085, 0.0476, 0.6635], ["Sc", 0.0839, 0.8553, 0.5434], ["O", 0.851, 0.3657, 0.9732], ["O", 0.1656, 0.4649, 0.8764], ["O", 0.2329, 0.1943, 0.501], ["Sc", 0.2524, 0.5804, 0.9184], ["O", 0.9802, 0.1108, 0.9627], ["Sc", 0.2849, 0.4684, 0.8298], ["O", 0.7051, 0.8182, 0.7951], ["O", 0.762, 0.7558, 0.8793], ["Sc", 0.6074, 0.0548, 0.9124], ["O", 0.9981, 0.2538, 0.5452], ["O", 0.737, 0.9415, 0.9491], ["Sc", 0.123, 0.7414, 0.8318], ["O", 0.6895, 0.9864, 0.7102], ["O", 0.8551, 0.5044, 0.8652], ["Ti", 0.8958, 0.4693, 0.6328], ["O", 0.2675, 0.9302, 0.846], ["Ti", 0.7805, 0.436, 0.9118], ["O", 0.3555, 0.1291, 0.8223], ["O", 0.3708, 0.3623, 0.6624], ["O", 0.0672, 0.3193, 0.9423], ["O", 0.6996, 0.0175, 0.8572], ["O", 0.5223, 0.719, 0.748], ["Sc", 0.4492, 0.7599, 0.6868], ["O", 0.2027, 0.481, 0.7148], ["Sc", 0.9709, 0.6194, 0.5578], ["O", 0.3943, 0.5232, 0.8785], ["O", 0.8172, 0.5339, 0.5376], ["O", 0.8181, 0.2966, 0.8927], ["Sc", 0.7602, 0.8368, 0.5571], ["O", 0.8848, 0.3701, 0.4752], ["Sc", 0.8307, 0.8956, 0.8432], ["O", 0.7826, 0.7358, 0.7065], ["Ti", 0.6612, 0.5811, 0.5399], ["O", 0.9464, 0.8978, 0.7062], ["O", 0.7017, 0.7381, 0.5025], ["O", 0.4609, 0.377, 0.8209], ["Sc", 0.3069, 0.0971, 0.8856], ["O", 0.9604, 0.4479, 0.6867], ["O", 0.3041, 0.2766, 0.8865], ["O", 0.4753, 0.7738, 0.8534], ["O", 0.9265, 0.7832, 0.5416], ["O", 0.9218, 0.9579, 0.7854], ["Ti", 0.2794, 0.982, 0.614], ["O", 0.6287, 0.9579, 0.5723], ["O", 0.9827, 0.3953, 0.77], ["Sc", 0.4622, 0.2138, 0.6458], ["Sc", 0.6656, 0.9586, 0.6425], ["O", 0.5714, 0.4597, 0.7472], ["Sc", 0.6421, 0.6216, 0.6315], ["O", 0.5806, 0.1454, 0.7867], ["O", 0.6186, 0.4993, 0.5869], ["O", 0.6222, 0.1155, 0.9795], ["Sc", 0.7794, 0.7625, 0.9409], ["O", 0.96, 0.8093, 0.9563], ["O", 0.5387, 0.0597, 0.4939], ["Ti", 0.1335, 0.3639, 0.7452], ["Ti", 0.5185, 0.0519, 0.5515], ["O", 0.5847, 0.2065, 0.8768], ["Sc", 0.668, 0.6213, 0.7311], ["Sc", 0.1154, 0.1329, 0.5379], ["Ti", 0.3377, 0.5102, 0.6724], ["O", 0.7498, 0.2727, 0.5268], ["O", 0.4886, 0.5892, 0.6702], ["O", 0.4724, 0.2746, 0.952], ["Sc", 0.5351, 0.6329, 0.8919], ["O", 0.1566, 0.9822, 0.6999], ["O", 0.7962, 0.5495, 0.7689], ["Ti", 0.9027, 0.375, 0.5427], ["O", 0.4529, 0.9245, 0.7771], ["Sc", 0.3483, 0.8418, 0.9021], ["Ti", 0.5977, 0.452, 0.8052], ["Ti", 0.6838, 0.1674, 0.8306], ["Ti", 0.5408, 0.7995, 0.7997], ["Sc", 0.4749, 0.3478, 0.8962], ["O", 0.1455, 0.9956, 0.5827], ["O", 0.2888, 0.1238, 0.6452], ["O", 0.135, 0.6247, 0.978], ["O", 0.0704, 0.6972, 0.6805], ["Ti", 0.6327, 0.3549, 0.7013], ["O", 0.2566, 0.567, 0.6271], ["O", 0.5294, 0.1929, 0.5809], ["O", 0.1803, 0.7625, 0.5041], ["O", 0.0412, 0.0029, 0.5042], ["O", 0.9489, 0.7381, 0.8261], ["O", 0.2034, 0.7352, 0.8879], ["Ti", 0.3027, 0.0013, 0.7961], ["O", 0.5559, 0.5326, 0.4986], ["O", 0.1364, 0.8122, 0.7683], ["Sc", 0.7978, 0.8873, 0.7412], ["O", 0.4024, 0.8767, 0.9774], ["O", 0.6183, 0.3078, 0.6453], ["Ti", 0.1896, 0.7075, 0.6403], ["O", 0.7077, 0.3446, 0.8152], ["O", 0.373, 0.886, 0.473], ["O", 0.9659, 0.9674, 0.8721], ["O", 0.8128, 0.8709, 0.6208], ["O", 0.1237, 0.2368, 0.7118], ["O", 0.6564, 0.7108, 0.5773], ["O", 0.3773, 0.376, 0.475], ["O", 0.2953, 0.4598, 0.9616], ["O", 0.2943, 0.6794, 0.6994], ["Ti", 0.8613, 0.4337, 0.7318], ["O", 0.6208, 0.4637, 0.9011], ["Ti", 0.1392, 0.3034, 0.8916], ["Sc", 0.017, 0.1005, 0.8321], ["O", 0.3475, 0.103, 0.7397], ["O", 0.5871, 0.7955, 0.6542], ["Sc", 0.8063, 0.6414, 0.8299], ["O", 0.8523, 0.6212, 0.6235], ["O", 0.0489, 0.2796, 0.8424], ["O", 0.0289, 0.5049, 0.5111], ["O", 0.397, 0.6905, 0.9349], ["O", 0.5151, 0.2426, 0.7159], ["O", 0.2276, 0.9751, 0.9416], ["Sc", 0.1632, 0.652, 0.7362], ["Sc", 0.419, 0.2458, 0.7778], ["O", 0.1301, 0.121, 0.8874], ["O", 0.7424, 0.1243, 0.6147], ["O", 0.3788, 0.9933, 0.5706], ["O", 0.2557, 0.3387, 0.7817], ["Sc", 0.0468, 0.991, 0.9277], ["O", 0.6157, 0.603, 0.8254], ["O", 0.096, 0.7333, 0.5942], ["Ti", 0.2262, 0.1177, 0.7006], ["Ti", 0.0537, 0.9369, 0.7482], ["Ti", 0.6912, 0.2494, 0.5928], ["O", 0.6047, 0.7178, 0.9501], ["O", 0.1401, 0.0511, 0.7835], ["O", 0.1995, 0.6025, 0.7994]]}, "definitions": "The barrier for holes is the channel's valence edge less the insulator's, and that for electrons is the insulator's conduction edge less the channel's. By our own rule, the glass's valence edge passes over one filled level for every 20 anions, which in oxides usually puts it 0.2 to 0.7 eV under the highest, and with nitrogen can put it further. Its conduction edge passes over up to as many empty levels that are spread over fewer than ten atoms.", "run_times": ["r²SCAN and HSE06 on the channel's crystal in our DFT code (8 atoms): 44 s on 16 vCPUs (Intel Xeon).", "melt, quench and vibrations of the glass with PET-MAD, 6 runs (108 atoms): 1,281 to 2,616 s each on 4 vCPUs (AMD EPYC, Intel Xeon).", "r²SCAN relaxation of the glass in our DFT code, 6 runs (108 atoms): 129 to 663 s each on 16 vCPUs (AMD EPYC, Intel Xeon).", "levels of the glass in our DFT code, once with HSE06 and twice with dielectric-dependent PBE0, 6 runs (108 atoms): 391 to 522 s each on 16 vCPUs (AMD EPYC, Intel Xeon).", "melt and quench of the insulator on the channel with PET-MAD, 10 runs (231 atoms): 575 to 1,794 s each on 16 vCPUs (AMD EPYC, Intel Xeon).", "r²SCAN relaxation of the stack in our DFT code, 10 runs (231 atoms): 480 to 847 s each on 16 vCPUs (Intel Xeon)."]}